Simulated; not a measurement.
{"material": "amorphous Al₁O₀.₃₃N₀.₇₈ on monolayer MoSe₂", "family": "amorphous insulators on monolayer channels", "design": {"channel": "MoSe2", "host": "Al", "guest": null, "share": 0.1, "nitrogen": 0.7}, "what": "one periodic stack of amorphous Al₁O₀.₃₃N₀.₇₈ and monolayer MoSe₂, with two interfaces", "formula": "Al78Mo12H8N62O28Se24", "method": "A stack is periodic, with one perfect trigonal prismatic sheet of 12 formula units between the two faces of a film of the insulator. The film was melted and quenched alone by the learned potential PET-MAD, with every mass set to 25 u, and four hydrogens on each face, which extra anions balance (two H₂O in an oxide). Restraints kept it within 21 Å, the anions apart, and each hydrogen on an anion near its face. That potential, with D3's dispersion, laid the sheet on the film and set the stack's height. Then r²SCAN+rVV10 relaxed its atoms for up to about eight steps at Γ, and r²SCAN at one other k-point lined up the sheet and the film's middle by the potentials at their atoms. The insulator's edges are medians over 6 cells of the glass alone, which PET-MAD quenched and r²SCAN relaxed. They are from PBE0 with 1/ε∞ of exact exchange, in one snapshot of PET-MAD's zero-point and 300 K vibrations. The sheet is cut from the 2H crystal, as r²SCAN+rVV10 relaxes that. Its edges are the free sheet's in HSE06, each moved as spin–orbit coupling moves r²SCAN's. The code is our DFT code, but for the crystal, the spin–orbit shifts and the glass's ε∞, which are VASP's.", "check_against_measurements": {"summary": "This method failed its check, against 20 barriers for holes by photoemission on MoS₂ and WS₂ of one or more layers. A change of insulator was 1.31 eV off (root mean square), where 0.5 was allowed and predicting no change gives 1.28. The values were 1.0 eV off, and the worst, one each of TiO₂ and ZnO, 2.5 eV. Three changes of channel on silica were 0.95 eV off, against 0.57. Six conduction edges by internal photoemission were from 0.4 eV too low to 1.4 eV too high. These figures are from before hydrogen was tethered to the anions in the melt. The channel's gap, which the barrier for electrons subtracts, is unchecked, as are the density, the permittivity and the bonds.", "properties": {}}, "caveats": ["The barriers rest on the dipoles of the film's faces, which the potential and the assumed amount of hydrogen set, and the standard errors leave that out. The potential feels no long-range field, and nothing keeps a film unpolarised. So a stack's barriers are for the film's middle, between faces whose own can differ by 2 eV. An insulator that is grown on a sheet may meet it quite differently, and its screening of the sheet's gap isn't included.", "A stack has a gap if r²SCAN gives it over 0.3 eV at its one k-point. The others are averaged in, and the mean is unsound if they are the majority.", "By our own rule, a cell is partly crystallised if its cations' strongest Bragg peak is over half a perfect crystal's. Glassy ones have 0.15 to 0.4 of it, and some lie between.", "The hybrid's gaps of these glasses can miss those of real films by about 2 eV either way. Silica's is 9.9 eV against a measured 8.9 (Afanas'ev and Stesmans, 2000).", "The quick quench leaves defects in some films, such as molecules of water, or silicon with under four anions."], "this_stack": {"electron_barrier_ev": 1.802, "hole_barrier_ev": 0.761, "r2scan_gap_at_one_k_point_ev": 1.095}, "mean_of_all_stacks": {"electron_barrier_ev": 1.327, "hole_barrier_ev": 1.237, "percent_with_a_gap": 93.75}, "partly_crystallised": false, "strongest_bragg_peak_of_the_cations": 0.183, "closest_pair_across_without_hydrogen": {"atoms": "Se–Al", "angstrom": 2.77}, "hydrogens_on_no_anion": 0, "oxygens_with_two_or_more_hydrogens": 0, "quench_ps": 14.1, "structure_from_learned_potential": {"lattice_angstrom": [[11.46, 0.0, 0.0], [-5.73, 9.924, 0.0], [0.0, 0.0, 26.163]], "sites_fractional": [["Mo", 0.1728, 0.6654, 0.062], ["Se", 0.8404, 0.3332, 0.0002], ["Se", 0.8393, 0.3323, 0.1269], ["Mo", 0.339, 0.9974, 0.0625], ["Se", 0.0053, 0.6642, 0.9988], ["Se", 0.0077, 0.6668, 0.1254], ["Mo", 0.1732, 0.1655, 0.0617], ["Se", 0.8412, 0.8328, 0.9979], ["Se", 0.8377, 0.8335, 0.1237], ["Mo", 0.3399, 0.4988, 0.0617], ["Se", 0.0082, 0.1689, 0.999], ["Se", 0.0068, 0.1649, 0.1257], ["Mo", 0.504, 0.8298, 0.0609], ["Se", 0.1711, 0.4971, 0.9989], ["Se", 0.1748, 0.4998, 0.1258], ["Mo", 0.5077, 0.333, 0.0621], ["Se", 0.1736, 0.9983, 0.9989], ["Se", 0.1709, 0.9979, 0.1246], ["Mo", 0.6725, 0.6658, 0.0611], ["Se", 0.3398, 0.3318, 0.9983], ["Se", 0.341, 0.3325, 0.1245], ["Mo", 0.8421, 0.0005, 0.0611], ["Se", 0.5049, 0.6639, 0.9975], ["Se", 0.5065, 0.6657, 0.1249], ["Mo", 0.673, 0.1667, 0.0632], ["Se", 0.3375, 0.8317, 0.9984], ["Se", 0.3397, 0.8311, 0.1254], ["Mo", 0.8399, 0.5002, 0.0632], ["Se", 0.506, 0.1644, 0.0], ["Se", 0.5051, 0.1655, 0.126], ["Mo", 0.0056, 0.8314, 0.0617], ["Se", 0.6744, 0.4988, 0.9988], ["Se", 0.6731, 0.5018, 0.1253], ["Mo", 0.0069, 0.3326, 0.0633], ["Se", 0.6748, 0.002, 0.0003], ["Se", 0.6712, 0.9947, 0.123], ["Al", 0.0206, 0.907, 0.2701], ["Al", 0.1624, 0.409, 0.2763], ["N", 0.3505, 0.257, 0.305], ["N", 0.3937, 0.9354, 0.6597], ["N", 0.5574, 0.8711, 0.8949], ["Al", 0.1121, 0.7388, 0.526], ["N", 0.9686, 0.5117, 0.8515], ["N", 0.3825, 0.344, 0.8519], ["Al", 0.458, 0.128, 0.6552], ["N", 0.84, 0.9419, 0.87], ["Al", 0.3306, 0.6059, 0.7797], ["Al", 0.3933, 0.5817, 0.6025], ["Al", 0.9005, 0.6378, 0.453], ["N", 0.8904, 0.1297, 0.5533], ["O", 0.6923, 0.4964, 0.5638], ["Al", 0.1947, 0.5582, 0.5175], ["N", 0.4529, 0.7917, 0.7913], ["N", 0.9543, 0.7999, 0.8227], ["Al", 0.2188, 0.0462, 0.5673], ["N", 0.8764, 0.9869, 0.6608], ["N", 0.579, 0.3972, 0.3802], ["O", 0.1008, 0.3518, 0.3422], ["Al", 0.1502, 0.3512, 0.666], ["N", 0.4819, 0.222, 0.4705], ["Al", 0.5657, 0.5389, 0.5423], ["O", 0.3555, 0.6002, 0.4789], ["Al", 0.8608, 0.085, 0.4049], ["Al", 0.6443, 0.0549, 0.303], ["Al", 0.0646, 0.5495, 0.7165], ["N", 0.5314, 0.6461, 0.3784], ["Al", 0.9007, 0.1289, 0.2683], ["Al", 0.7294, 0.0044, 0.8927], ["N", 0.039, 0.9706, 0.5869], ["O", 0.6125, 0.6612, 0.8353], ["N", 0.4661, 0.9611, 0.4352], ["O", 0.5573, 0.8538, 0.4952], ["O", 0.3903, 0.4322, 0.5638], ["Al", 0.6506, 0.5816, 0.3719], ["Al", 0.145, 0.9117, 0.3826], ["Al", 0.8558, 0.357, 0.4294], ["N", 0.0153, 0.5553, 0.5529], ["Al", 0.3755, 0.3245, 0.6377], ["Al", 0.8329, 0.0359, 0.7206], ["Al", 0.7039, 0.1752, 0.7462], ["Al", 0.9924, 0.9316, 0.8754], ["O", 0.1287, 0.3728, 0.5174], ["N", 0.2069, 0.7027, 0.48], ["N", 0.3089, 0.707, 0.3842], ["Al", 0.4859, 0.5656, 0.6954], ["Al", 0.0956, 0.5573, 0.6137], ["N", 0.7701, 0.5959, 0.3233], ["N", 0.1177, 0.1025, 0.8861], ["N", 0.2753, 0.6412, 0.5851], ["N", 0.2319, 0.8926, 0.5598], ["O", 0.4386, 0.537, 0.7614], ["Al", 0.8275, 0.3302, 0.8598], ["O", 0.1426, 0.2503, 0.7231], ["N", 0.8458, 0.7379, 0.633], ["N", 0.839, 0.1838, 0.888], ["Al", 0.7221, 0.7617, 0.4588], ["N", 0.5355, 0.8762, 0.3277], ["O", 0.9586, 0.7426, 0.5089], ["Al", 0.7354, 0.1208, 0.5726], ["N", 0.3039, 0.3572, 0.4182], ["Al", 0.3745, 0.0985, 0.3023], ["O", 0.6519, 0.9985, 0.7151], ["N", 0.8362, 0.3773, 0.3619], ["N", 0.6453, 0.9445, 0.6037], ["Al", 0.4057, 0.4415, 0.2625], ["Al", 0.6087, 0.3947, 0.452], ["Al", 0.9863, 0.9139, 0.6541], ["N", 0.8259, 0.1162, 0.335], ["Al", 0.8206, 0.3472, 0.6521], ["O", 0.7787, 0.2971, 0.5857], ["N", 0.1546, 0.2407, 0.6159], ["Al", 0.9168, 0.7215, 0.3566], ["N", 0.8958, 0.7533, 0.235], ["O", 0.7389, 0.2847, 0.8004], ["N", 0.9499, 0.61, 0.7401], ["Al", 0.6334, 0.8343, 0.3706], ["N", 0.0353, 0.7096, 0.4028], ["Al", 0.7477, 0.5879, 0.2535], ["Al", 0.9852, 0.1575, 0.8727], ["O", 0.7617, 0.8821, 0.7646], ["Al", 0.4001, 0.3311, 0.3671], ["Al", 0.5064, 0.475, 0.8104], ["N", 0.6623, 0.32, 0.8853], ["Al", 0.829, 0.4514, 0.545], ["Al", 0.593, 0.8382, 0.7487], ["N", 0.2319, 0.8496, 0.7714], ["O", 0.5684, 0.3734, 0.7814], ["Al", 0.5423, 0.9093, 0.661], ["O", 0.0548, 0.4485, 0.4281], ["N", 0.3325, 0.4711, 0.659], ["N", 0.323, 0.9923, 0.3604], ["N", 0.8037, 0.1815, 0.4523], ["N", 0.7381, 0.4007, 0.2533], ["Al", 0.0545, 0.3021, 0.7673], ["N", 0.13, 0.7037, 0.6599], ["Al", 0.1354, 0.35, 0.4075], ["Al", 0.9276, 0.3096, 0.331], ["N", 0.017, 0.8928, 0.3382], ["N", 0.7398, 0.1099, 0.2387], ["Al", 0.7083, 0.8189, 0.6406], ["Al", 0.217, 0.3068, 0.5525], ["Al", 0.4334, 0.5347, 0.4401], ["Al", 0.2765, 0.1561, 0.8487], ["N", 0.3343, 0.5434, 0.2869], ["N", 0.7488, 0.9077, 0.4205], ["O", 0.0166, 0.0708, 0.2596], ["Al", 0.6294, 0.8321, 0.5501], ["Al", 0.1069, 0.9037, 0.7756], ["N", 0.8812, 0.1967, 0.7469], ["O", 0.777, 0.8222, 0.5228], ["N", 0.0917, 0.3184, 0.8383], ["Al", 0.567, 0.2298, 0.821], ["N", 0.2205, 0.0184, 0.2535], ["Al", 0.2641, 0.3961, 0.8615], ["Al", 0.7817, 0.8064, 0.821], ["N", 0.7968, 0.4535, 0.4714], ["N", 0.3096, 0.573, 0.8536], ["O", 0.8403, 0.51, 0.644], ["N", 0.5794, 0.6754, 0.5866], ["Al", 0.2304, 0.8607, 0.7016], ["N", 0.5857, 0.5549, 0.4732], ["O", 0.2129, 0.1705, 0.5191], ["N", 0.3942, 0.0803, 0.8512], ["N", 0.4047, 0.1764, 0.5925], ["N", 0.5593, 0.7533, 0.6861], ["Al", 0.3967, 0.9411, 0.8009], ["Al", 0.115, 0.4975, 0.8362], ["Al", 0.2008, 0.1705, 0.2606], ["Al", 0.4852, 0.7249, 0.8542], ["Al", 0.1921, 0.174, 0.4524], ["O", 0.2092, 0.0343, 0.4347], ["Al", 0.407, 0.8917, 0.3691], ["N", 0.3795, 0.2132, 0.6936], ["O", 0.6, 0.0983, 0.5307], ["N", 0.6504, 0.2459, 0.6867], ["Al", 0.4017, 0.6678, 0.3355], ["N", 0.9769, 0.3278, 0.26], ["Al", 0.3887, 0.0701, 0.4291], ["N", 0.11, 0.9402, 0.7032], ["Al", 0.143, 0.6347, 0.4154], ["Al", 0.9575, 0.6317, 0.8083], ["Al", 0.9491, 0.6671, 0.6753], ["Al", 0.9593, 0.2154, 0.4944], ["O", 0.5425, 0.1306, 0.299], ["Al", 0.9816, 0.0962, 0.6017], ["Al", 0.3868, 0.7747, 0.461], ["Al", 0.2124, 0.1369, 0.723], ["O", 0.5326, 0.0885, 0.7747], ["O", 0.7985, 0.6903, 0.4168], ["O", 0.1933, 0.0838, 0.7879], ["Al", 0.7178, 0.4088, 0.3296], ["Al", 0.4901, 0.1647, 0.5343], ["Al", 0.284, 0.8125, 0.6071], ["Al", 0.5612, 0.3395, 0.7138], ["Al", 0.9077, 0.8158, 0.5583], ["O", 0.5718, 0.5177, 0.2436], ["O", 0.2311, 0.3253, 0.2353], ["N", 0.5716, 0.4747, 0.6709], ["N", 0.0193, 0.416, 0.662], ["Al", 0.8201, 0.303, 0.2313], ["N", 0.0349, 0.1774, 0.4362], ["N", 0.152, 0.5028, 0.7629], ["Al", 0.7148, 0.5532, 0.6287], ["Al", 0.6265, 0.0337, 0.4703], ["H", 0.24, 0.9912, 0.2189], ["H", 0.918, 0.763, 0.1971], ["H", 0.6421, 0.3456, 0.2391], ["H", 0.6851, 0.0521, 0.2087], ["H", 0.4894, 0.8838, 0.9153], ["H", 0.6667, 0.4096, 0.8915], ["H", 0.4129, 0.0723, 0.8889], ["H", 0.6208, 0.2667, 0.9177]]}, "structure_after_r2scan": {"lattice_angstrom": [[11.46, 0.0, 0.0], [-5.73, 9.924, 0.0], [0.0, 0.0, 26.163]], "sites_fractional": [["Mo", 0.1785, 0.6603, 0.061], ["Se", 0.8464, 0.3289, 0.9989], ["Se", 0.845, 0.3283, 0.1269], ["Mo", 0.3453, 0.9926, 0.0619], ["Se", 0.0114, 0.6592, 0.9972], ["Se", 0.0142, 0.6621, 0.125], ["Mo", 0.1794, 0.1616, 0.0609], ["Se", 0.8474, 0.8277, 0.9962], ["Se", 0.8444, 0.8292, 0.1228], ["Mo", 0.3464, 0.4937, 0.061], ["Se", 0.0153, 0.1655, 0.9973], ["Se", 0.0129, 0.16, 0.1251], ["Mo", 0.5105, 0.8247, 0.0599], ["Se", 0.1776, 0.4922, 0.9978], ["Se", 0.181, 0.4952, 0.1251], ["Mo", 0.513, 0.328, 0.0612], ["Se", 0.1802, 0.9942, 0.9976], ["Se", 0.1771, 0.9932, 0.1239], ["Mo", 0.6778, 0.6618, 0.0601], ["Se", 0.3461, 0.327, 0.997], ["Se", 0.3471, 0.3276, 0.1245], ["Mo", 0.8493, 0.9966, 0.0597], ["Se", 0.5105, 0.6592, 0.9962], ["Se", 0.5123, 0.6608, 0.1245], ["Mo", 0.6797, 0.1626, 0.0623], ["Se", 0.3433, 0.8265, 0.9973], ["Se", 0.3459, 0.8256, 0.1248], ["Mo", 0.8462, 0.4957, 0.0622], ["Se", 0.5116, 0.159, 0.9989], ["Se", 0.5111, 0.1607, 0.1257], ["Mo", 0.012, 0.8264, 0.0607], ["Se", 0.6802, 0.495, 0.9978], ["Se", 0.6787, 0.4974, 0.1246], ["Mo", 0.012, 0.3274, 0.0625], ["Se", 0.6811, 0.9975, 0.9986], ["Se", 0.6785, 0.9901, 0.1223], ["Al", 0.0205, 0.9079, 0.2703], ["Al", 0.162, 0.4089, 0.2762], ["N", 0.3507, 0.2586, 0.3042], ["N", 0.3913, 0.9357, 0.6606], ["N", 0.5575, 0.8714, 0.8961], ["Al", 0.1112, 0.7407, 0.5261], ["N", 0.9675, 0.5131, 0.8519], ["N", 0.3821, 0.3469, 0.8531], ["Al", 0.4555, 0.1284, 0.6556], ["N", 0.8403, 0.9457, 0.8702], ["Al", 0.3287, 0.6083, 0.78], ["Al", 0.3912, 0.5827, 0.603], ["Al", 0.9001, 0.6386, 0.453], ["N", 0.8882, 0.1292, 0.5532], ["O", 0.6891, 0.4963, 0.564], ["Al", 0.193, 0.5596, 0.5176], ["N", 0.4514, 0.7946, 0.7921], ["N", 0.9534, 0.802, 0.8231], ["Al", 0.2171, 0.0468, 0.5674], ["N", 0.8747, 0.9885, 0.6611], ["N", 0.5779, 0.3978, 0.38], ["O", 0.1003, 0.3522, 0.342], ["Al", 0.1493, 0.3524, 0.666], ["N", 0.4813, 0.2223, 0.4707], ["Al", 0.5636, 0.5402, 0.5426], ["O", 0.3542, 0.6014, 0.4787], ["Al", 0.8593, 0.0849, 0.4048], ["Al", 0.6435, 0.0546, 0.3028], ["Al", 0.062, 0.5503, 0.7168], ["N", 0.5288, 0.6458, 0.3783], ["Al", 0.9006, 0.1299, 0.2684], ["Al", 0.7288, 0.0067, 0.8933], ["N", 0.0376, 0.9713, 0.5874], ["O", 0.6117, 0.6627, 0.8359], ["N", 0.4644, 0.9612, 0.4352], ["O", 0.5571, 0.8552, 0.4951], ["O", 0.3887, 0.4332, 0.5643], ["Al", 0.6489, 0.5825, 0.3718], ["Al", 0.1435, 0.9117, 0.3826], ["Al", 0.8542, 0.3574, 0.4294], ["N", 0.0144, 0.5579, 0.5531], ["Al", 0.3727, 0.325, 0.6376], ["Al", 0.8314, 0.0369, 0.7212], ["Al", 0.7017, 0.1757, 0.7465], ["Al", 0.9926, 0.9347, 0.8747], ["O", 0.1273, 0.3745, 0.5175], ["N", 0.2053, 0.7041, 0.4799], ["N", 0.3071, 0.7073, 0.3837], ["Al", 0.4845, 0.5666, 0.696], ["Al", 0.0935, 0.5579, 0.6139], ["N", 0.7679, 0.5973, 0.323], ["N", 0.1181, 0.1042, 0.8882], ["N", 0.2733, 0.6426, 0.5857], ["N", 0.2313, 0.8937, 0.5602], ["O", 0.4362, 0.5378, 0.7622], ["Al", 0.8262, 0.3312, 0.8604], ["O", 0.1418, 0.2525, 0.7235], ["N", 0.8446, 0.7393, 0.6333], ["N", 0.8391, 0.1866, 0.8904], ["Al", 0.7217, 0.7614, 0.4589], ["N", 0.5344, 0.8763, 0.3276], ["O", 0.9574, 0.7437, 0.5091], ["Al", 0.734, 0.1216, 0.5731], ["N", 0.3023, 0.3568, 0.418], ["Al", 0.3737, 0.0983, 0.3019], ["O", 0.6506, 0.9997, 0.7155], ["N", 0.8351, 0.3779, 0.3618], ["N", 0.6442, 0.9448, 0.6041], ["Al", 0.4049, 0.4412, 0.2617], ["Al", 0.6075, 0.396, 0.4521], ["Al", 0.985, 0.9157, 0.6546], ["N", 0.8253, 0.1175, 0.3347], ["Al", 0.8187, 0.3486, 0.6523], ["O", 0.7775, 0.2984, 0.5858], ["N", 0.1546, 0.2418, 0.616], ["Al", 0.9148, 0.7227, 0.3567], ["N", 0.8981, 0.7525, 0.2349], ["O", 0.7376, 0.2843, 0.8014], ["N", 0.9447, 0.6079, 0.7404], ["Al", 0.6313, 0.8343, 0.371], ["N", 0.0342, 0.7111, 0.4024], ["Al", 0.7472, 0.5875, 0.2532], ["Al", 0.9839, 0.1585, 0.8733], ["O", 0.7601, 0.8829, 0.7651], ["Al", 0.3984, 0.3301, 0.3669], ["Al", 0.5056, 0.4769, 0.811], ["N", 0.6609, 0.3217, 0.8858], ["Al", 0.828, 0.453, 0.5452], ["Al", 0.5913, 0.8396, 0.749], ["N", 0.2286, 0.8489, 0.7721], ["O", 0.5669, 0.3746, 0.7821], ["Al", 0.5409, 0.9106, 0.6613], ["O", 0.0527, 0.4486, 0.4277], ["N", 0.3316, 0.4727, 0.6595], ["N", 0.3222, 0.9939, 0.3605], ["N", 0.8012, 0.1808, 0.452], ["N", 0.7381, 0.4026, 0.2528], ["Al", 0.0525, 0.303, 0.7675], ["N", 0.127, 0.7036, 0.6608], ["Al", 0.134, 0.3505, 0.4074], ["Al", 0.927, 0.3106, 0.331], ["N", 0.0154, 0.8943, 0.3385], ["N", 0.7399, 0.1103, 0.2381], ["Al", 0.7071, 0.8205, 0.6407], ["Al", 0.2157, 0.3086, 0.5523], ["Al", 0.4315, 0.5357, 0.44], ["Al", 0.2767, 0.1589, 0.8499], ["N", 0.3343, 0.5434, 0.2863], ["N", 0.7505, 0.9068, 0.4197], ["O", 0.0161, 0.0714, 0.259], ["Al", 0.6282, 0.8328, 0.5502], ["Al", 0.106, 0.9064, 0.7761], ["N", 0.8787, 0.1968, 0.7483], ["O", 0.7747, 0.8215, 0.5231], ["N", 0.0902, 0.3187, 0.8386], ["Al", 0.5657, 0.2306, 0.8211], ["N", 0.2199, 0.019, 0.2532], ["Al", 0.2631, 0.3985, 0.8616], ["Al", 0.7804, 0.808, 0.8215], ["N", 0.7953, 0.4542, 0.4716], ["N", 0.3076, 0.575, 0.8539], ["O", 0.8375, 0.5106, 0.6439], ["N", 0.5772, 0.6761, 0.587], ["Al", 0.2276, 0.8614, 0.7022], ["N", 0.5841, 0.5555, 0.4733], ["O", 0.2112, 0.1717, 0.5194], ["N", 0.394, 0.082, 0.8518], ["N", 0.4025, 0.178, 0.5931], ["N", 0.5574, 0.7542, 0.6867], ["Al", 0.3946, 0.9418, 0.8006], ["Al", 0.1137, 0.4989, 0.8365], ["Al", 0.2004, 0.1711, 0.2599], ["Al", 0.4836, 0.7262, 0.8544], ["Al", 0.19, 0.1742, 0.4526], ["O", 0.2078, 0.0346, 0.435], ["Al", 0.4055, 0.8919, 0.3691], ["N", 0.3789, 0.215, 0.6942], ["O", 0.5978, 0.0991, 0.5316], ["N", 0.6489, 0.2471, 0.6871], ["Al", 0.3998, 0.668, 0.3351], ["N", 0.9767, 0.328, 0.2597], ["Al", 0.3869, 0.0702, 0.4294], ["N", 0.1099, 0.944, 0.704], ["Al", 0.1418, 0.6358, 0.4153], ["Al", 0.9565, 0.6332, 0.8084], ["Al", 0.9454, 0.6663, 0.6756], ["Al", 0.9574, 0.2165, 0.4944], ["O", 0.5408, 0.129, 0.2973], ["Al", 0.9811, 0.0977, 0.6018], ["Al", 0.3854, 0.7759, 0.4612], ["Al", 0.2121, 0.1395, 0.7239], ["O", 0.53, 0.0901, 0.7747], ["O", 0.7966, 0.6888, 0.4166], ["O", 0.1922, 0.0863, 0.7892], ["Al", 0.7174, 0.4112, 0.3299], ["Al", 0.4896, 0.1677, 0.5351], ["Al", 0.2817, 0.8131, 0.6078], ["Al", 0.5603, 0.3414, 0.7142], ["Al", 0.9062, 0.8166, 0.5586], ["O", 0.5705, 0.5167, 0.2417], ["O", 0.2317, 0.3255, 0.2339], ["N", 0.5712, 0.4768, 0.672], ["N", 0.0176, 0.4166, 0.6625], ["Al", 0.8192, 0.3031, 0.232], ["N", 0.0332, 0.1782, 0.4363], ["N", 0.1498, 0.5043, 0.7636], ["Al", 0.7123, 0.5544, 0.6288], ["Al", 0.6238, 0.0361, 0.4709], ["H", 0.2389, 0.9884, 0.2194], ["H", 0.9266, 0.7604, 0.1978], ["H", 0.6418, 0.3475, 0.2389], ["H", 0.6835, 0.0505, 0.209], ["H", 0.4873, 0.8891, 0.9123], ["H", 0.6669, 0.4124, 0.8914], ["H", 0.4123, 0.0741, 0.8895], ["H", 0.6173, 0.2696, 0.9183]]}, "definitions": "The barrier for holes is the channel's valence edge less the insulator's, and that for electrons is the insulator's conduction edge less the channel's. By our own rule, the glass's valence edge passes over one filled level for every 20 anions, which in oxides usually puts it 0.2 to 0.7 eV under the highest, and with nitrogen can put it further. Its conduction edge passes over up to as many empty levels that are spread over fewer than ten atoms.", "run_times": ["r²SCAN and HSE06 on the channel in our DFT code, 2 runs (3 to 12 atoms): 10 to 58 s each on 16 vCPUs (AMD EPYC).", "melt, quench and vibrations of the glass with PET-MAD, 6 runs (135 atoms): 2,981 to 3,969 s each on 4 vCPUs (AMD EPYC).", "r²SCAN relaxation of the glass in our DFT code, 6 runs (135 atoms): 101 to 313 s each on 16 vCPUs (AMD EPYC, Intel Xeon).", "levels of the glass in our DFT code, once with HSE06 and twice with dielectric-dependent PBE0, 6 runs (135 atoms): 125 to 267 s each on 16 vCPUs (AMD EPYC).", "melt and quench of the film with PET-MAD, 16 runs (176 atoms): 951 to 3,625 s each on 4 vCPUs (AMD EPYC, Intel Xeon).", "relaxation of the sheet on the film with PET-MAD and D3, 16 runs (212 atoms): 435 to 797 s each on 4 vCPUs (AMD EPYC).", "r²SCAN+rVV10 relaxation of the stack in our DFT code, 16 runs (212 atoms): 73 to 247 s each on 16 vCPUs (AMD EPYC, Intel Xeon)."]}